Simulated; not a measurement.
{"formula": "RbAgCrBr6", "space_group": "P312", "property": "band gap", "method": {"name": "HSE06, without phonons or spin–orbit coupling", "program": "The DFT code, with its own PAW data", "known_error": "In our tests on 44 magnetic insulators of 3d metals, HSE06 missed the measured gap, mostly an edge of absorption, by 0.7 eV on average, and was usually too wide."}, "notes": ["HSE06 can hold up moments and open a false gap in a compound that is really a metal, as many with one d electron or a mixed valence are.", "The remaining notes are on the crystal's structure and ground state.", "r²SCAN+U+rVV10 can choose the wrong magnetic order, or give one to a crystal that really has none."], "caution": "The crystal's structure or ground state is in some doubt; see the notes after the results.", "structure": {"cell": {"a": 6.82, "c": 7.399}, "sites": [["Rb", "1a", 0, 0, 0], ["Ag", "1d", "1/3", "2/3", 0.5], ["Cr", "1f", "2/3", "1/3", 0.5], ["Br", "6l", 0.3818, 0.0245, 0.7006]], "relaxed_in": "r²SCAN+U+rVV10 (U = 1 eV on Cr)", "starting_structure": "a calculated one from the Alexandria database"}, "values": {"band_gap_eV": 0.35, "gap_type": null, "least_direct_gap_eV": null, "sizes_of_the_largest_moments_within_atomic_spheres_μB": {"Cr": 3.02, "Ag": 0.29, "Br": 0.18}}, "ground_state": {"method": "r²SCAN+U+rVV10", "program": "dft", "energy_above_hull_meV_per_atom": 96, "band_gap_eV": 0.0, "magnetic_order": "ferrimagnetic", "kind_of_order_is_decided_in_this_method": false}, "notes_on_the_results": {"notes": ["By itself the majority spin has a gap of 0.35 eV, and the minority spin one of 4.17.", "The band edges were sought over the whole zone, but the least direct gap wasn't.", "HSE06's state is the lowest that the DFT code found in a search among other orbitals, spin states and valences, in the ground state's cell and magnetic order.", "It lies 9.0 meV per atom below the state that HSE06 reaches without a search, which has no gap.", "Its electrons have less symmetry than the structure, which wasn't relaxed in that state.", "A distortion would probably widen the gap.", "The search can miss a lower state, and doesn't try orders of the charges or orbitals that need a larger cell.", "The gap is from a k-mesh of 64 points, and changes by under 1% on one of 216.", "The remaining notes are on the crystal's structure and ground state.", "The magnetic order is undecided, since the lowest states are too close to rank with confidence.", "The crystal comes out as a metal with its U, which suits insulators: a U favours moments, and an order of charges or orbitals that would open a gap can be missed."]}, "run_times": {"this_property": ["HSE06 single point (9 atoms, 4×4×4 k-mesh, spin-polarised): 44 s on 16 vCPUs (Intel Xeon).", "HSE06 search for a lower state of the electrons (9 atoms, 4×4×4 k-mesh, spin-polarised): 7.9 min on 16 vCPUs (Intel Xeon).", "HSE06 single point with a search for the band edges (9 atoms, 4×4×4 k-mesh, spin-polarised): 71 s on 16 vCPUs (Intel Xeon).", "HSE06 single point with a search for the band edges, on a denser k-mesh (9 atoms, 6×6×6 k-mesh, spin-polarised): 2.8 min on 16 vCPUs (Intel Xeon).", "Together these used 3.4 vCPU-hours."]}}